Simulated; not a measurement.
{"formula": "Fr2PdF4", "space_group": "P4/mmm", "property": "refractive index and optical absorption", "method": {"name": "r²SCAN by independent particles, moved to HSE06's gap, without excitons, local fields, phonons or spin–orbit coupling", "program": "dft", "known_error": "In our tests on 54 crystals with direct gaps over 1.2 eV, it missed the refractive index measured below the gap by 3% on average, while Abbe numbers were about a quarter too high, and absorption near the edge was often only half the measured."}, "notes": ["If this gap lies between the filled and the empty d levels of Pd, excitations within that shell can absorb light far below it.", "The onsets share the error of HSE06's gap. We have no test on such crystals, and in our tests on nine compounds of Pd, Pt or Ir without moments, none an oxide, fluoride or chloride, HSE06 missed the measured gap by 0.3 eV on average, either way.", "The remaining notes are on the crystal's structure and ground state.", "Nearly all the compounds of Fr from which the hull is built are copies of like elements' compounds, so a missing competing phase is likelier than usual.", "In our tests on compounds of Rh, Ir, Pd, Pt or Au with oxygen or a halogen, the gap in r²SCAN was typically 30 to 50% narrower than HSE06's, which may itself be too wide."], "structure": {"cell": {"a": 6.668, "c": 4.125}, "sites": [["Fr", "2e", 0, 0.5, 0.5], ["Pd", "1a", 0, 0, 0], ["F", "4j", 0.2093, 0.2093, 0]], "relaxed_in": "r²SCAN", "starting_structure": "a guess, made by putting other elements into another crystal's structure, with its cell estimated from like compounds, by learned potentials and a fit to DFT's volumes"}, "values": {"refractive_index_at_long_wavelengths": 1.55, "electronic_permittivity": 2.41, "refractive_index_at_589_nm": 1.57, "refractive_index_at_589_nm_by_polarisation": {"across c": 1.58, "along c": 1.55}, "birefringence_at_long_wavelengths": 0.028, "birefringence_at_589_nm": 0.029, "abbe_number": 54, "onset_of_direct_absorption_at_1_per_μm_eV": 6.6, "onset_above_band_gap_eV": 2.44, "onset_of_direct_absorption_at_10_per_μm_eV": 6.78, "direct_absorption_at_589_nm_per_μm": 0, "efficiency_of_an_ideal_solar_cell_0.5_μm_thick_by_direct_absorption_percent": 0.0}, "ground_state": {"method": "r²SCAN", "program": "dft", "energy_above_hull_meV_per_atom": 0, "magnetic_order": "none"}, "notes_on_the_results": {"notes": ["Every transition is moved up by 1.77 eV, which makes the least direct gap 4.16 eV, as in HSE06. That is also its band gap.", "The transition across r²SCAN's least direct gap, at A, is forbidden or nearly so: its Kane energy 2|p|²/m is under 0.01 eV. No transition at that point up to 3.0 eV higher has a mean Kane energy of 1 eV.", "Direct absorption that is under 1 per μm, but can still matter in a thick piece, begins at the least direct gap of 4.16 eV.", "Some polarisation reaches 1 per μm at 6.59 eV, and at 6.69 eV all of them do, a spread of 0.10 eV. By axis, it is first reached at 6.69 eV across c and 6.59 eV along c.", "Up to 11 eV, the mean ε₂, smoothed by 0.1 eV, has peaks of 1.7 at 7.1 eV, 6.9 at 8.0 eV and 0.74 at 10.1 eV."]}, "run_times": {"this_property": ["HSE06 single point with band energies (7 atoms, 54 k-points, bands at 4 k-points): 10 s on 16 vCPUs (AMD EPYC).", "r²SCAN single point with independent-particle optics, 2 runs (7 atoms, 90 k-points): 5 s (1 k-point for the optics, 19 empty bands) and 3.1 min (39 empty bands, k·p interpolation between the k-points) on 4 vCPUs.", "Together these used 15 vCPU-minutes."]}}